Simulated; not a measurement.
{"formula": "Ni2RhSn4", "space_group": "R-3m", "property": "electric field gradients and quadrupole couplings", "method": {"name": "r²SCAN", "program": "our DFT code", "known_error": "In our tests on 74 crystals, 83 quadrupole couplings of various elements lay typically 10% from the measured ones, and within 25% four times in five, though small ones can be far off."}, "notes": ["The gradients are for atoms at rest. Vzz is the tensor's principal value of largest size. A coupling is the size of eQVzz/h, for the isotope's tabulated quadrupole moment Q (Stone, IAEA, INDC(NDS)-0833, 2021). A site's number counts its element's sites in the structure's order.", "Spin–orbit coupling is left out, which can move the gradients at and beside Sn. In our tests it moved some heavy elements' by next to nothing, and Bi's in Bi₂Se₃ by over half.", "The gradient at Ni is less sure than the known error says. In our repeats of gradients over 0.3 × 10²¹ V/m² that passed our other checks, our DFT code's and VASP's sizes differed by over a quarter at 17 of 48 sites of Ni and 12 of 44 of Ir, against 4% of all others."], "caution": "Some of these results are doubtful; see the notes after them.", "values": {"sites": {"Ni": {"Vzz_1e21_V_per_m2": -2.57, "asymmetry": 0.0, "Vzz_axis": "along c (along its bonds to Rh and Sn)", "isotope": "61Ni", "quadrupole_coupling_size_MHz": 10.1, "highest_NQR_line_MHz": 5.03}, "Rh": {"Vzz_1e21_V_per_m2": -9.3, "asymmetry": 0.0}, "Sn1": {"Vzz_1e21_V_per_m2": 4.67, "asymmetry": 0.0}, "Sn2": {"Vzz_1e21_V_per_m2": 11.4, "asymmetry": 0.0}}}, "structure": {"cell": {"a": 4.095, "c": 27.221}, "sites": [["Ni", "6c", 0, 0, 0.0976], ["Rh", "3a", 0, 0, 0], ["Sn", "6c", 0, 0, 0.2001], ["Sn", "6c", 0, 0, 0.3814]], "relaxed_in": "r²SCAN", "starting_structure": "a calculated one from the Alexandria database"}, "ground_state": {"method": "r²SCAN", "program": "our DFT code", "energy_above_hull_meV_per_atom": 52, "magnetic_order": "none"}, "notes_on_the_results": {"notes": ["By Löwdin's projections, Ni's d orbitals hold 8.93 electrons, and dxy + dx²−y² − (dxz + dyz)/2 − dz² is +0.03, with z along the axis of Vzz. These counts move charge from anions to cations, so they compare only between sites with like neighbours, and to about 0.03 electron. A positive imbalance makes Vzz more positive, but uneven p orbitals, which aren't counted, often outweigh it.", "At Rh, Sn1 and Sn2, a coarser mesh of k-points may change the gradient by up to a quarter, or by 0.04 × 10²¹ V/m² where it is small."]}, "run_times": {"this_property": ["Our DFT code, r²SCAN single point with electric field gradients (7 atoms, 3,267 k-points): 12 s on 16 vCPUs (AMD EPYC).", "Our DFT code, r²SCAN single point with electric field gradients (7 atoms, 1,728 k-points): 26 s on 4 vCPUs (AMD EPYC).", "Our DFT code, r²SCAN single point (7 atoms, 722 k-points): 17 s on 4 vCPUs (AMD EPYC).", "Together these used 6.1 vCPU-minutes."]}}